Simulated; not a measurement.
{"formula": "CuGaSe2", "space_group": "I-42d", "property": "the band gap in the modified Becke–Johnson potential, a semilocal stand-in for a hybrid", "method": {"name": "the mBJ potential, starting from the crystal as relaxed in r²SCAN", "program": "VASP 6.6.1", "run_in": "mBJ", "in_general": "Tran and Blaha's potential (2009) is made for gaps. It is self-consistent on the ground state's structure and magnetic order, without spin–orbit coupling. In our tests against measured gaps, it erred by 0.2 eV without bias for 29 common s–p semiconductors, where r²SCAN was 0.55 too low. mBJ averaged 0.7 too low for wide-gap insulators, 0.4 for empty d shells and 1.3 for copper(I). Open d shells can be far off. VASP gives the potential and its levels, and our own scripts find the band edges.", "caveats": ["The authors of mBJ fitted its two parameters to the measured band gaps of 23 solids, and this crystal may have been among them."]}, "values": {"band_gap_in_mBJ_in_eV": 1.02, "excess_of_the_least_direct_gap_over_the_band_gap_in_mBJ_in_eV": 0}, "structure": {"cell": {"a": 5.608, "c": 11.097}, "sites": [["Cu", "4a", 0, 0, 0], ["Ga", "4b", 0, 0, 0.5], ["Se", "8d", 0.2464, 0.25, 0.125]], "relaxed_in": "r²SCAN", "starting_structure": "a measured one from the Crystallography Open Database"}, "notes_on_the_results": {"notes": ["Band gap in mBJ, by VASP, on the structure that r²SCAN gave: 1.02 eV, direct, at Γ.", "The potential's strength c, which follows from the cell's mean of |∇ρ|/ρ, is 1.26. Becke and Johnson's own potential has c = 1.", "Band gap in r²SCAN itself, by our DFT code in the ground state: 0.57 eV, direct, at Γ."]}, "run_times": {"this_calculation": ["VASP, mBJ ground state and band-edge search (8 atoms, 5×5×5 k-mesh): 67 s on 16 vCPUs (AMD EPYC)."]}}